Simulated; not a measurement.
{"formula": "C10H10Cl2N6O2Zn", "space_group": "P2_1/m", "property": "Bader charges", "method": {"name": "r²SCAN+rVV10, with Bader's analysis of the density", "program": "our DFT code", "known_error": "In our tests on over 100 crystals, our DFT code's and VASP's mean charges of an element differed by 0.01 e in the median, and by about 0.3 e at most, in perchlorates, where our DFT code's match a calculation with all the electrons."}, "notes": ["Sites are numbered by element in the order of the structure's list, and are given only where an element's atoms differ by 0.05 e or more.", "A Bader charge is not an oxidation state: in a salt it's usually smaller, and in an alloy it also counts how the atoms share the space.", "Our own script averages the atoms' charges, and gives any maximum of the density on a bond between two like atoms of a non-metal or metalloid to those atoms.", "The remaining notes are on the crystal's structure and ground state.", "In a crystal of molecules, the gap in r²SCAN+rVV10 was typically 35 to 45% narrower than by G₀W₀ in our tests."], "values": {"mean_charges_e": {"Zn": 1.18, "C": 0.77, "O": -1.25, "N": -1.32, "H": 0.29, "Cl": -0.67}, "charges_of_unlike_sites_e": {"C1": 0.58, "C2": 0.54, "C3": 0.57, "C4": 0.58, "C5": 1.58, "N1": -1.28, "N2": -1.33, "N3": -1.34, "H1": 0.14, "H2": 0.47, "H3": 0.16, "H4": 0.52, "H5": 0.14}, "mean_basin_volumes_Å3": {"Zn": 11.7, "C": 8.2, "O": 16.9, "N": 14.7, "H": 4.6, "Cl": 33.0}}, "structure": {"cell": {"a": 5.226, "b": 19.019, "c": 6.815, "beta": 103.72}, "sites": [["Zn", "2e", 0.1436, 0.25, 0.1977], ["C", "4f", 0.218, 0.6041, 0.7167], ["C", "4f", 0.4103, 0.6506, 0.6853], ["C", "4f", 0.3628, 0.1362, 0.9852], ["C", "4f", 0.4459, 0.5888, 0.042], ["C", "4f", 0.4742, 0.5546, 0.2433], ["O", "4f", 0.3145, 0.0598, 0.6281], ["N", "4f", 0.2355, 0.5734, 0.8947], ["N", "4f", 0.2663, 0.5193, 0.2715], ["N", "4f", 0.3832, 0.1668, 0.1644], ["H", "4f", 0.0477, 0.5928, 0.595], ["H", "4f", 0.0989, 0.5159, 0.1617], ["H", "4f", 0.198, 0.1508, 0.8626], ["H", "4f", 0.2789, 0.0079, 0.4038], ["H", "4f", 0.3973, 0.6757, 0.5405], ["Cl", "2e", 0.1397, 0.25, 0.5194], ["Cl", "2e", 0.8164, 0.25, 0.9276]], "relaxed_in": "r²SCAN+rVV10", "starting_structure": "a measured one from the Crystallography Open Database"}, "ground_state": {"method": "r²SCAN+rVV10", "program": "our DFT code", "energy_above_hull_meV_per_atom": 194, "magnetic_order": "none"}, "notes_on_the_results": {"notes": ["The remaining notes are on the crystal's structure and ground state.", "Its volume ends 7% smaller than in the measured structure from which it began. The calculation leaves out thermal and zero-point expansion."]}, "run_times": {"this_property": ["Our DFT code, r²SCAN+rVV10 single point with Bader charges (62 atoms, 60 k-points): 43 s on 16 vCPUs (Intel Xeon)."]}}